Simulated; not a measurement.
{"formula": "NiPt2Al4", "space_group": "R-3m", "property": "relaxed structure and formation energy", "method": {"name": "r²SCAN", "program": "dft", "known_error": "On alloys and other crystals with few anions or none in our tests, it missed measured formation enthalpies by 0.05 eV per atom and volumes by 1.5% on average. Its competing phases and elements may have used any of our builds. Put on one zero, their energies agreed within 0.13 meV per atom in nine of ten, but about one magnetic run in fifty ended in another state."}, "notes": ["A learned potential took the relaxation's first steps, and DFT finished it. No distortion of lower symmetry was looked for, except any that an order of spins or orbitals brings, so the crystal may be unstable against one.", "The values with spin–orbit coupling rest on a further run, with no atom moved. All the others leave it out.", "The hull is built from a list of measured and predicted phases of these elements, in the same method. Most of those were relaxed by a learned potential and then loosely by DFT, which in a few left the potential's cell as it was.", "In our tests the cohesive energies of 22 transition metals missed by 0.4 eV per atom on average, and a compound carries its elements' errors in proportion.", "The states at the Fermi level are averaged over about 0.1 eV.", "A label such as Al1 counts that element's sites, in the structure's order.", "The formation energy is relative to ferromagnetic fcc Ni, fcc Pt and fcc Al.", "Our list of phases has no other structure of this formula, so none was compared."], "structure": {"cell": {"a": 4.191, "c": 20.397}, "sites": [["Ni", "3a", 0, 0, 0], ["Pt", "6c", 0, 0, 0.2513], ["Al", "6c", 0, 0, 0.1274], ["Al", "6c", 0, 0, 0.3778]], "relaxed_in": "r²SCAN", "before_relaxation": {"source": "a calculated one from the Alexandria database", "space_group": "R-3m", "cell": {"a": 4.217, "c": 20.645}, "sites": [["Ni", "3a", 0, 0, 0], ["Pt", "6c", 0, 0, 0.2512], ["Al", "6c", 0, 0, 0.1279], ["Al", "6c", 0, 0, 0.3774]]}}, "values": {"formation_energy_eV_per_atom": -0.946, "energy_above_hull_meV_per_atom": 20, "cohesive_energy_eV_per_atom": 5.29, "band_gap_eV": 0.0, "states_at_fermi_level_per_eV_per_atom": 0.4, "unenhanced_sommerfeld_coefficient_mJ_per_K2_per_mol_of_atoms": 0.94, "density_g_per_cm3": 8.94, "volume_Å3_per_atom": 14.77, "magnetic_order": "none", "formation_energy_with_spin_orbit_eV_per_atom": -0.937, "band_gap_with_spin_orbit_eV": 0.0, "states_at_fermi_level_with_spin_orbit_per_eV_per_atom": 0.38, "dimensions_of_bonding": 3, "is_polar": false, "nearest_neighbours_Å": {"Pt–Al": 2.53, "Ni–Al": 2.58}, "neighbours": {"Ni": "8 Al (6 at 2.58 and 2 at 2.60 Å) and 6 Pt at 2.94 Å", "Pt": "8 Al at 2.53 to 2.59 Å and 3 Ni at 2.94 Å", "Al1": "4 Pt (1 at 2.53 and 3 at 2.59 Å), 1 Ni at 2.60 Å and 6 Al (3 at 2.90 and 3 at 2.95 Å)", "Al2": "4 Pt (3 at 2.54 and 1 at 2.58 Å), 3 Ni at 2.58 Å and 6 Al (3 at 2.95 and 3 at 3.02 Å)"}, "lowest_mixture_of_other_formulas": [{"formula": "Pt2Al3", "space_group": "P-3m1", "share_of_atoms": 0.714, "formation_energy_eV_per_atom": -1.083, "structure_is_from": "the Materials Project"}, {"formula": "NiAl", "space_group": "Pm-3m", "share_of_atoms": 0.286, "formation_energy_eV_per_atom": -0.676, "structure_is_from": "the Materials Project"}], "energy_above_that_mixture_meV_per_atom": 20}, "notes_on_the_results": {"notes": ["The relaxed crystal is itself among the listed phases, one from Alexandria.", "No lower state came from starting with parallel or opposed spins."]}, "run_times": {"relaxation_and_ground_state": ["The learned potential PET-OMat, first guess at the structure, which DFT may not use (7 atoms): 12 s on 4 vCPUs (AMD EPYC).", "r²SCAN single point, 8 runs: from 6 s (7 atoms, 338 k-points, light settings) to 14 s (14 atoms, 169 k-points, spin-polarised, light settings) on 4 vCPUs (AMD EPYC), summing to 75 s.", "r²SCAN single point, 2 runs (14 atoms, 196 k-points, spin-polarised, light settings): 11 to 13 s each on 16 vCPUs (AMD EPYC).", "r²SCAN relaxation (7 atoms, 392 k-points, 5 steps): 11 s on 4 vCPUs (AMD EPYC).", "r²SCAN single point with band energies (7 atoms, 500 k-points, bands at 213 k-points): 13 s on 4 vCPUs (AMD EPYC).", "r²SCAN single point with density of states (7 atoms, 196 k-points, 1,568-point k-mesh for the density of states): 12 s on 4 vCPUs (AMD EPYC).", "r²SCAN+SOC single point with density of states (7 atoms, 196 k-points, 1,568-point k-mesh for the density of states): 13 s on 16 vCPUs (AMD EPYC).", "Together these used 18 vCPU-minutes."]}}